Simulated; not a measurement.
{"formula": "InAl3As4", "space_group": "P-43m", "property": "point defect", "of": {"defect": "Mg on Al's site"}, "method": {"name": "HSE06 supercell at one k-point, with the atoms relaxed from where r²SCAN left them after a search in PBEsol, and corrected for its size, with r²SCAN's changes of energy in a larger supercell of 96 atoms", "program": "VASP 6.6.1, with our DFT code for the band gap and the permittivities, and pydefect 0.10.1 for the correction", "known_error": "Only two deep acceptors' levels were checked, which were 0.06 and 0.13 eV deeper than measured; those tests had no larger supercell and no relaxation in the hybrid."}, "notes": ["Charges from +1 to −1 were calculated, in a supercell of 48 atoms whose images lie 10.0 Å apart. There, at one mean-value k-point, away from Γ, VASP relaxed seven defect structures with PBEsol, and then, with r²SCAN, the best at each charge that the defect held. A relaxation stops, often at its first step in the second functional, once it is predicted to gain under 4 meV more in the first or 8 meV in the second, and that gain is counted. One that runs out of steps may have up to 50 meV left. The size correction (after Kumagai and Oba) uses a static permittivity of 11.2.", "Only the nearest neighbours are listed, so longer bonds may be left out.", "The remaining notes are on the crystal's structure and ground state.", "The gap in r²SCAN is typically 20 to 30% too narrow, by our tests."], "caution": "Some of these results are doubtful; see the notes after them.", "structure": {"cell": {"a": 5.78}, "sites": [["In", "1a", 0, 0, 0], ["Al", "3c", 0, 0.5, 0.5], ["As", "4e", 0.2606, 0.2606, 0.2606]], "relaxed_in": "r²SCAN", "starting_structure": "an ordered model of a disordered alloy, made by putting other elements into a structure from the Materials Project or the Crystallography Open Database and relaxing it with the learned potential PET-OMat"}, "values": {"host_band_gap_eV": 2.18, "stable_charges": [0, -1], "transition_levels": [{"charges": "0/-1", "above_valence_band_eV": null, "below_conduction_band_eV": null}]}, "ground_state": {"method": "r²SCAN", "program": "our DFT code", "energy_above_hull_meV_per_atom": 11, "magnetic_order": "none"}, "notes_on_the_results": {"notes": ["VASP then relaxed the perfect cell and two of the defect's structures in HSE06, on the same lattice. The perfect cell's atoms hardly moved. The valence-band top is the perfect cell's highest level, moved by r²SCAN's step from its k-point to the true top, and the gap of 2.2 eV is HSE06's by our DFT code.", "A carrier is widely spread in the hybrid. In so small a cell its exchange with itself and the size correction then make its level too deep, so that isn't settled. In our tests such acceptors came out 0.15 to 0.35 eV deeper than measured.", "With r²SCAN, VASP also relaxed the states that are stable or nearly so in a larger supercell, of 96 atoms whose images lie 14.2 Å apart, and corrected them likewise. That changed their energies by −0.25 eV at 0 and +0.01 eV at −1. HSE06 wasn't run in that cell, and its energies at those charges are given the same changes.", "As the Fermi level rises through the gap, the defect's charge goes from 0 to −1. (0/−1) isn't settled, and came out 0.28 eV above the valence-band top and 1.90 eV below the conduction-band bottom. No positive state was found to be stable in the gap.", "Counting from the valence-band top, the study from r²SCAN's energies, in the same gap, has (0/−1) at 0.12 eV.", "At a charge of −1, it has 4 As at 2.57 Å, where Al had 4 As at 2.47 Å. At a charge of 0, with one unpaired electron and 49% of the atoms' spin on two As, it has 4 As at 2.56 to 2.67 Å, where Al had 4 As at 2.47 Å.", "The defect's own relaxation in HSE06 gained 0.02 eV at 0 and 0.00 eV at −1. At a charge of 0 a carrier has a wide orbital, which in so small a cell gains up to 0.11 eV too much by exchange with itself, so it may be bound that much less.", "The following capture's numbers are only for information, and aren't settled, since its level isn't. At a charge of 0 the defect can capture an electron from the conduction-band bottom, which frees 1.90 eV. The atoms then move, by 1.6 amu^½ Å in mass-weighted distance, and give 0.14 eV to phonons, so the emission peaks at 1.76 eV. Of that relaxation, 0.03 eV is the correction for the cell's size, mostly for the ions' polarisation beyond it. The motion and its forces are only those within the cell. By the forces that set off that motion, the phonons' mean energy is 31 meV, and so the Huang–Rhys factor is 4.4. That makes the band 0.15 eV wide at half its height in the cold, and 0.21 eV at 300 K. The two states' parabolas cross 5.7 eV up, which is the classical barrier to capture without light. Any error in HSE06's gap passes into these energies."]}, "run_times": {"this_property": ["Our DFT code, r²SCAN single point (8 atoms, 54 k-points): 5 s on 4 vCPUs (AMD EPYC).", "Our DFT code, HSE06 single point (8 atoms, 54 k-points): 14 s on 16 vCPUs (AMD EPYC).", "Our DFT code, r²SCAN single point with band energies (8 atoms, 5×5×5 k-mesh, bands at 4 k-points): 5 s on 4 vCPUs (AMD EPYC).", "Our DFT code, r²SCAN DFPT Γ-point phonons, permittivity and Born charges with their ground state (8 atoms, 5×5×5 k-mesh, further k-points of its own for the field's response): 29 s on 16 vCPUs (AMD EPYC).", "pydefect, finite-size charge corrections, 12 runs: 2 to 3 s each on 4 vCPUs (AMD EPYC), summing to 29 s.", "Its runs, timed or not, include those on the perfect crystal, and the semilocal search for the defect's structures."]}}